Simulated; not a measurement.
{"formula": "Ba3CdTa2O9", "space_group": "P-3m1", "property": "surface energy and band edges", "of": {"face": "(1 0 -1 0)", "termination": "half a plane of BaCdO, with 2 O at 0.90 Å beneath it as cut"}, "method": {"name": "r²SCAN on a slab, with HSE06 for the band edges that are marked so", "program": "dft", "known_error": "In our tests on ten faces, ionisation energies were on average 0.4 eV off in HSE06 and 0.8 in r²SCAN, and up to 1.1 and 1.7 too low (MgO), and seven faces' affinities 0.3 and 0.4 eV off on average, and up to 0.9 and 1.2; the surface energy is untested."}, "notes": ["The band edges are the crystal's own, and leave out the face's states in the gap.", "The cut leaves half of one plane on each side, and a face that ends in a whole plane can have very different values.", "The cut breaks 25.7 Ba–O (2.91 to 2.98 Å), 7.0 Cd–O (2.25 Å) and 2.3 Ta–O (2.09 Å) bonds per nm², for the two new faces together.", "The slab is bare and stoichiometric. A learned potential (PET-OMat) chose its cut and starting positions, from which r²SCAN relaxed it, with its middle held. A reconstruction may have been missed.", "The remaining notes are on the crystal's structure and ground state.", "In a wide-gap oxide of Ti, V, Nb, Ta, Mo or W, the gap in r²SCAN is typically 0 to 15% below the measured edge of absorption, by our tests.", "With spin–orbit coupling a gap in r²SCAN is usually too narrow, so it needn't be nearer the real one than the gap without."], "caution": "Some of these results are doubtful; see the notes after them.", "values": {"surface_energy_J_per_m2": 1.1, "ionisation_energy_eV": 5.13, "electron_affinity_eV": 1.03, "ionisation_energy_hse06_eV": 5.82, "electron_affinity_hse06_eV": 0.7, "gap_at_face_eV": 2.94, "filled_surface_states_above_valence_top_eV": 0.23, "empty_surface_states_below_conduction_bottom_eV": 0.94, "tensile_surface_stress_averaged_over_directions_N_per_m": 0.8, "outer_atoms_move_out_from_slab_middle_A": {"O": -0.39, "Cd": -0.39, "Ba": -0.12}}, "structure": {"cell": {"a": 5.885, "c": 7.273}, "sites": [["Ba", "1a", 0, 0, 0], ["Ba", "2d", "1/3", "2/3", 0.3369], ["Cd", "1b", 0, 0, 0.5], ["Ta", "2d", "1/3", "2/3", 0.832], ["O", "3e", 0.5, 0, 0], ["O", "6i", 0.1767, 0.8233, 0.6864]], "relaxed_in": "r²SCAN", "starting_structure": "a calculated one from the Materials Project", "slab": {"atoms": 90, "thickness_A": 15.3, "surface_cell": {"a": 7.27, "b": 11.77, "gamma": 90.0}}}, "ground_state": {"method": "r²SCAN", "program": "dft", "energy_above_hull_meV_per_atom": 0, "magnetic_order": "none"}, "notes_on_the_results": {"notes": ["Relaxing moves O atoms by up to 2.5 Å, so the values are of a face that has rearranged, and may no longer end as it was cut.", "The values leave out spin–orbit coupling, which takes the crystal's gap from 4.10 to 3.96 eV, and can move both band edges."]}, "run_times": {"this_property": ["The learned potential PET-OMat, first guess at the structure, which DFT may not use (15 atoms): 8 s on 4 vCPUs (AMD EPYC).", "The learned potential PET-OMat, screening and relaxations of candidate slabs, 3 runs (at most 128 atoms): from 1.8 min (1 face) to 9.2 min (12 faces) on 16 vCPUs (Intel Xeon), summing to 13 min.", "r²SCAN relaxation in a fixed cell, 6 runs (6 k-points, cell with vacuum): from 37 s (60 atoms, 10 steps) to 89 s (90 atoms, 7 steps) on 16 vCPUs (AMD EPYC), summing to 5.7 min.", "r²SCAN single point, 8 runs (cell with vacuum): from 19 s (60 atoms, 6 k-points) to 59 s (90 atoms, 8 k-points) on 16 vCPUs (AMD EPYC), summing to 5.0 min.", "r²SCAN single point (60 atoms, 3 k-points, cell with vacuum): 36 s on 4 vCPUs (AMD EPYC).", "r²SCAN single point, 3 runs: from 14 s (30 atoms, 30 k-points) to 27 s (15 atoms, 72 k-points) on 4 vCPUs (Intel Xeon), summing to 62 s.", "r²SCAN single point with band energies, 3 runs (90 atoms, cell with vacuum): from 93 s to 2.5 min (both of those: 8 k-points, bands at 18 k-points) on 16 vCPUs (AMD EPYC), summing to 6.3 min.", "r²SCAN single point with band energies (15 atoms, 36 k-points, bands at 1 k-point): 7 s on 4 vCPUs (AMD EPYC).", "HSE06 single point with band energies (15 atoms, 36 k-points, bands at 3 k-points): 18 s on 16 vCPUs (AMD EPYC).", "HSE06 single point, 3 runs (60 atoms, cell with vacuum): from 84 s (4 k-points) to 98 s (3 k-points) on 16 vCPUs, summing to 4.7 min.", "Together these used 9.4 vCPU-hours.", "These runs were for 3 cuts of its faces together."]}}